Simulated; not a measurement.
{"what": "The least recoil energy that knocks ZnCl off a surface, as in sputtering and in the ion step of plasma atomic layer etching", "surface": "bare amorphous InGaZnO₄, then modified (added HCl: 9 in the cell, or 7.7 per nm²)", "kick": "It's given to the group ZnCl, led by its Zn, with ligands that it shared with its neighbours, along the outward normal. All its atoms get the same velocity, whereas a real collision usually hits one. Of a recoil of the Zn alone, only 65% would be the motion of the group as a whole, so its threshold could be quite different.", "series": "Other records change the material, its ending, the modifier, its coverage, the kicked atoms or the angle.", "method": "Born–Oppenheimer molecular dynamics in plane-wave PAW DFT, with r²SCAN in VASP, a cutoff of 400 eV and no dipole correction. It has Γ alone, Gaussian smearing of 0.08 eV, whose free energy it follows, and the PAW files Cl, Ga_d, H, In_d, O and Zn.", "search": "The kicked atoms are given one common velocity, and the rest start still, at 0 K. Velocity Verlet moves them on VASP's forces, with no thermostat and a time step that keeps each move under about 0.1 Å. As bonds stretch, the electrons are solved again from spin-polarised starts, and a lower state is taken. A trial near the threshold then goes back to about where that state became the lower. The energy that it still gains is added to the outward motion of the kicked atoms and their ligands. A trial ends once the leading atom has turned back, or has come clear, with whatever it carries, by 2.5 Å more than the covalent radii's sum and at least 4 Å, or by 0.8 Å less once it's over the whole slab and pulled by under 0.2 eV/Å. One that does neither in 1.6 ps or 700 steps, or that nears the slab's next image, counts as not leaving. One that is clear counts as leaving if it has energy to spare. That is its kinetic energy along the normal, less the binding that remains and the numerical drift of the total energy, of which a hot molecule, or one with atoms that weren't kicked, is charged only its rise's share. The binding comes from the slab and the fragment calculated apart, each neutral and as it stands. Kicks are tried until one that takes it off and one that doesn't lie within 6%. That assumes that a stronger kick never does less, which can fail where the atom runs into others or can take them with it. Where that seemed likely, a weaker kick was tried too.", "limits": "This is one site and one direction, and counts only the first flight. What leaves is taken to be neutral, and the electrons stay in their lowest state that was found. Their total spin is free to change, which a real flight may be too quick for, and would then cost more. There are no vibrations, which would spread the threshold, and no spin–orbit coupling, which would lower it for a heavy open-shell atom. It isn't the ion energy at which sputtering begins, since an ion passes on only part of its energy, and that has to be turned outwards.", "check_against_measurements": "Three thresholds in r²SCAN were checked against electron-beam damage. A threshold's largest part is the energy to free an atom, which was checked by 24 elements' cohesive energies, without zero-point or spin–orbit terms. In r²SCAN those are a mean of 0.36 eV (6%) off, and the differences between elements 0.51 eV (25%), of which 94% have the right sign. The three thresholds meet the marks that were set beforehand, and those differences miss theirs, of 20%. Neither check has a surface of this sort, so it's unchecked.", "slab": "Ga₁₂In₁₂Zn₁₂Cl₉H₁₅O₅₁, over 116 Å². The slab was cut from a glass that the learned potential PET-MAD-S 1.6 quenched from the melt, and that r²SCAN+rVV10 relaxed to zero stress. Its lower part is held, and carries three split water molecules. That potential placed the water, and annealed the slab, and r²SCAN+rVV10 then chose among several forms. Of the surface before its modification: This is one patch of 1.2 nm² of one glass, whose sites differ from each other and from other patches'. The modified layer is the lowest, in r²SCAN+rVV10 in our DFT code, of those that learned potentials proposed after 10,610 trial structures. A plasma leaves a layer that is less ordered, and often thicker. Its lattice is r²SCAN+rVV10's, from our DFT code. Its free atoms were relaxed in r²SCAN in VASP, to a largest force of 0.03 eV/Å.", "threshold_in_r²SCAN": {"eV": 5.07, "between_eV": [4.936, 5.208], "found": "where the spare energy vanishes, by interpolation", "the_Zn_leaves_just_above_it_as": "ZnCl₂"}, "the_kicked_atoms": {"about": "In r²SCAN, before the kick. Bonds are judged by distance, up to 1.25 times the covalent radii's sum, but none is counted between a compound's cations, and only one for an H on a non-metal. Bader's charges scatter by about 0.1 e between like atoms.", "kicked_mass_Da": 100.8, "depth_of_the_Zn_under_the_highest_atom_Å": 0.91, "bonds_to_the_rest_Å": {"Zn–O": [1.92], "Zn–Cl": [2.29, 2.29], "Cl–Zn": [2.34]}, "bonds_within_the_group_Å": {"Zn–Cl": [2.28]}, "Bader_charges_e": {"the_kicked_Zn": 1.22, "the_whole_group": 0.62, "mean_of_the_atoms_that_hold_it": {"Cl": -0.6, "O": -1.28, "Zn": 1.21}}, "the_slab's_gap_on_these_k_points_eV": 2.36}, "frozen_removal_energy": {"about": "The energy to take the kicked atoms far away with every atom frozen, theirs and the slab's, as single points on the r²SCAN structure. The slab and the free atoms are each neutral, and each the lowest that a few starting spins led to. The other methods start from r²SCAN's electronic states, and only rVV10 has long-range dispersion. Nothing relaxes, so it's more than a desorption energy.", "eV": {"r²SCAN": 7.15, "r²SCAN+rVV10": 7.4, "PBEsol": 6.93, "RPBE": 5.51, "HSE06": 7.17}, "the_methods": "agree that it costs energy", "spread_eV": 1.88, "spread_%_of_r²SCAN's": 26.4, "moments_in_r²SCAN_μB": {"free ZnCl": 1, "the slab that is left": 0.99}}, "trials_in_r²SCAN": [{"kick_eV": 4.936, "outcome": "ZnCl₂ comes clear, but would fall back", "after_fs": 495, "steps_calculated": 330, "highest_rise_of_the_group's_centre_Å": 4.16, "binding_that_remains_eV": 0.1, "spare_eV": -0.09, "drift_of_the_total_energy_%_of_the_kick": 6.3}, {"kick_eV": 5.208, "outcome": "ZnCl₂ leaves", "after_fs": 361, "steps_calculated": 241, "highest_rise_of_the_group's_centre_Å": 4.45, "binding_that_remains_eV": 0.09, "spare_eV": 0.09, "drift_of_the_total_energy_%_of_the_kick": 4.0}, {"kick_eV": 6.186, "outcome": "ZnCl₂ leaves", "after_fs": 216, "steps_calculated": 144, "highest_rise_of_the_group's_centre_Å": 4.26, "kinetic_energy_along_the_normal_eV": 1.17, "binding_that_remains_eV": 0.11, "spare_eV": 1.03, "drift_of_the_total_energy_%_of_the_kick": 2.1}, {"kick_eV": 10.31, "outcome": "ZnCl₂ leaves", "after_fs": 118, "steps_calculated": 79, "highest_rise_of_the_group's_centre_Å": 3.97, "kinetic_energy_along_the_normal_eV": 4.59, "binding_that_remains_eV": 0.07, "spare_eV": 4.48, "drift_of_the_total_energy_%_of_the_kick": 0.7}], "the_slowest_flight_that_left": {"about": "In r²SCAN, after the kick of 5.208 eV. The rise, the kinetic energy and the pull are along the normal, for the centre of mass of the kicked atoms with any ligands that hung on them, less any that have broken away. Their moment is that within the PAW spheres, which hold only part of it.", "columns": ["fs", "rise_Å", "kinetic_energy_eV", "the_cell's_potential_energy_eV", "pull_back_eV_per_Å", "moment_μB"], "rows": [[17.8, 0.54, 4.25, 0.85, 2.55, 0.0], [35.8, 1.01, 3.03, 1.8, 2.53, 0.0], [59.8, 1.53, 1.85, 2.75, 2.05, 0.0], [89.8, 2.01, 1.0, 3.07, 1.36, 0.0], [130.3, 2.52, 0.77, 3.35, 0.11, 0.0], [173.8, 3.01, 0.56, 3.35, 0.46, 0.0], [227.8, 3.5, 0.36, 3.2, -0.45, 0.0], [284.8, 4.0, 0.18, 3.62, 1.82, 0.0]], "hardest_pull_eV_per_Å": 2.69, "at_a_rise_of_Å": 0.71, "as_ZnCl₂_comes_clear": {"angle_from_the_normal_deg": 46, "kinetic_energy_of_its_sideways_motion_eV": 0.23, "kinetic_energy_of_its_rotation_and_vibration_eV": 0.31, "kinetic_energy_of_the_slab_eV": 1.17, "largest_move_of_an_atom_of_the_slab_Å": 1.82}}, "tests_of_the_method": {"The frozen removal energy in r²SCAN on a shifted 2×2 mesh": {"eV": 7.18, "difference_eV": 0.03, "difference_%": 0.4}}, "structure": {"about": "In Å, with atoms counted from 0.", "cell": [[10.829, 0.0, 0.0], [0.318, 10.751, 0.0], [0.0, 0.0, 27.9]], "symbols": ["O", "O", "Zn", "Zn", "O", "In", "In", "O", "O", "O", "Zn", "O", "O", "In", "Ga", "Ga", "O", "O", "O", "O", "O", "Zn", "O", "In", "In", "O", "O", "O", "O", "In", "O", "In", "Zn", "O", "Ga", "Zn", "In", "O", "Zn", "O", "O", "H", "H", "O", "H", "H", "O", "H", "H", "In", "O", "O", "O", "O", "Ga", "O", "O", "Zn", "O", "O", "Ga", "O", "O", "O", "O", "Ga", "Ga", "In", "Zn", "O", "Zn", "In", "In", "Ga", "O", "O", "O", "O", "Ga", "O", "O", "Zn", "O", "Zn", "O", "O", "O", "O", "O", "Ga", "O", "Ga", "Ga", "H", "H", "H", "Cl", "H", "H", "Cl", "H", "H", "H", "Cl", "Cl", "Cl", "Cl", "Cl", "Cl", "H", "Cl"], "positions": [[8.868, 9.608, 3.05], [4.489, 2.702, 5.114], [3.717, 7.121, 3.902], [6.086, 3.032, 4.03], [6.423, 4.947, 3.963], [3.377, 4.463, 5.578], [2.622, 1.39, 5.402], [1.716, 3.176, 5.243], [3.888, 10.652, 4.162], [0.259, 7.92, 5.051], [0.766, 6.134, 4.088], [2.601, 5.678, 4.016], [10.501, 5.272, 5.447], [7.698, 0.346, 4.124], [4.83, 9.322, 5.173], [9.493, 8.29, 4.071], [5.386, 7.717, 4.442], [3.435, 8.628, 6.243], [8.09, 4.944, 6.619], [6.345, 10.305, 5.376], [8.415, 7.617, 5.45], [1.709, 9.127, 5.236], [9.246, 10.39, 5.787], [6.727, 6.307, 5.645], [10.23, 7.105, 6.838], [7.258, 2.042, 5.269], [2.184, 5.177, 7.183], [3.678, 0.929, 7.12], [9.913, 2.411, 6.734], [0.573, 3.853, 6.89], [4.987, 5.459, 6.582], [7.68, 9.351, 6.783], [4.381, 7.154, 7.381], [0.994, 0.127, 5.881], [10.218, 0.599, 6.681], [8.079, 2.971, 6.749], [5.629, 1.426, 6.6], [6.286, 7.765, 7.385], [2.419, 8.978, 7.968], [6.467, 2.804, 7.964], [10.09, 6.826, 2.95], [9.985, 6.903, 2.0], [9.552, 5.044, 5.396], [6.706, 1.677, 2.732], [6.159, 1.301, 2.038], [6.772, 5.285, 3.134], [2.513, 8.651, 3.381], [1.832, 8.44, 2.737], [3.297, 10.146, 3.561], [2.474, 5.412, 9.289], [0.556, 8.511, 7.913], [3.272, 7.34, 8.906], [10.387, 5.524, 8.181], [7.146, 5.715, 9.196], [10.19, 9.319, 9.053], [8.741, 8.26, 8.372], [6.698, 0.139, 8.025], [5.717, 4.582, 8.25], [2.801, 10.163, 9.364], [1.364, 2.263, 8.439], [2.762, 1.107, 8.743], [9.751, 0.315, 8.505], [4.328, 4.384, 9.595], [3.958, 1.588, 10.156], [8.913, 3.348, 9.341], [8.676, 4.955, 8.449], [7.108, 7.605, 9.204], [7.684, 1.44, 9.257], [3.81, 8.716, 10.259], [-0.282, 11.286, 13.812], [9.628, -0.072, 12.07], [0.364, 2.438, 13.757], [10.776, 2.492, 9.998], [4.916, 3.093, 10.766], [6.345, 7.114, 12.901], [7.968, 7.757, 11.108], [-3.05, 2.533, 13.45], [10.039, 6.402, 12.166], [8.247, 2.998, 11.68], [9.369, 12.127, 10.927], [1.057, 4.323, 10.361], [-6.298, 14.254, 14.45], [10.071, 3.479, 12.187], [-2.582, 14.345, 15.044], [4.382, 3.674, 12.47], [6.594, 2.389, 10.86], [5.767, 8.556, 10.097], [7.589, 4.808, 11.6], [10.071, 9.11, 10.904], [8.1, 6.381, 12.409], [1.188, 4.407, 13.56], [6.374, 8.667, 11.843], [11.266, 4.989, 11.959], [8.864, -2.184, 11.015], [4.066, 4.589, 12.365], [7.305, 5.074, 10.674], [12.123, 1.089, 11.685], [5.759, 6.887, 13.641], [-0.953, 11.247, 14.508], [-0.907, 2.923, 15.954], [-3.778, 1.897, 13.459], [3.95, 0.841, 10.779], [1.909, 4.879, 14.025], [4.281, 9.593, 12.409], [-4.579, 13.722, 15.94], [7.271, -0.557, 12.989], [-6.723, 16.401, 14.86], [-2.135, 16.561, 14.667], [-7.907, 12.648, 14.904], [10.378, 7.243, 11.809], [2.268, 6.717, 11.662]], "held_atoms": [0, 1, 2, 3, 4, 5, 6, 7, 8, 9, 10, 11, 12, 13, 14, 15, 16, 17, 18, 19, 20, 21, 22, 23, 24, 25, 26, 27, 28, 29, 30, 31, 32, 33, 34, 35, 36, 37, 38, 39, 40, 41, 42, 43, 44, 45, 46, 47, 48], "kicked_atoms": [83, 104], "direction_of_the_kick": [0, 0, 1], "moves_of_over_0.2_Å_by_the_end_of_the_trial_at_5.208_eV": {"In 67": [-0.18, 0.13, 0.1], "Zn 68": [0.17, 0.11, -0.03], "O 69": [-0.52, -0.09, 0.08], "Zn 70": [-0.51, -0.17, 0.04], "In 71": [-0.29, -0.34, -0.26], "Ga 73": [-0.22, 0.11, 0.2], "O 74": [0.01, -0.26, -0.12], "O 76": [0.32, 0.13, 0.31], "O 77": [0.28, 0.0, -0.21], "Ga 78": [-0.17, -0.03, 0.31], "O 79": [-0.3, -0.02, 0.14], "Zn 81": [-1.18, 0.54, -0.21], "O 82": [0.12, -0.16, -0.22], "Zn 83": [1.47, 0.2, 4.15], "O 84": [-0.69, 0.23, -0.1], "O 85": [-0.17, 0.23, 0.18], "O 87": [0.3, 0.02, 0.09], "Ga 89": [0.35, 0.09, -0.03], "Ga 92": [0.07, -0.16, -0.14], "H 94": [-0.58, 0.23, -0.28], "H 95": [0.1, -0.05, 0.18], "Cl 96": [-0.31, -0.46, -0.07], "H 97": [0.3, -0.05, 0.06], "H 98": [-0.67, 0.32, -0.24], "Cl 99": [-0.2, -0.34, 1.48], "H 100": [0.58, 1.43, 0.84], "H 102": [-1.11, 0.44, 0.12], "Cl 103": [-0.11, -0.21, 0.08], "Cl 104": [2.74, 1.77, 5.01], "Cl 105": [-0.28, -0.18, 0.18], "Cl 106": [0.88, -1.38, 0.8], "Cl 107": [0.35, 0.42, -0.16], "Cl 108": [-0.65, 0.14, 0.17], "H 109": [0.34, -0.04, -0.24], "Cl 110": [0.13, -0.17, 0.21]}}, "run_times": ["r²SCAN relaxation in VASP (111 atoms): 770 s on 32 vCPUs (AMD EPYC).", "single point in VASP (r²SCAN), 8 runs (108 to 111 atoms): 132 to 1,102 s each on 32 vCPUs (AMD EPYC, Intel Xeon).", "single points of a free atom or molecule in VASP, in several spin states (r²SCAN), 5 runs (2 to 3 atoms): 51 to 118 s each on 16 vCPUs (AMD EPYC, Intel Xeon).", "a leg of a r²SCAN trajectory in VASP, 13 runs (111 atoms): 626 to 5,005 s each on 32 vCPUs (AMD EPYC, Intel Xeon).", "single points in VASP (r²SCAN, r²SCAN+rVV10, PBEsol, RPBE), 2 runs (109 to 111 atoms): 242 to 888 s each on 32 vCPUs (AMD EPYC).", "single points of a free atom or molecule in VASP, in several spin states (r²SCAN, r²SCAN+rVV10, PBEsol, RPBE) (2 atoms): 65 s on 16 vCPUs (AMD EPYC).", "r²SCAN single point in VASP, with Bader's charges by critic2 (111 atoms): 139 s on 32 vCPUs (Intel Xeon).", "single points in VASP (r²SCAN, HSE06), 2 runs (109 to 111 atoms): 768 to 1,324 s each on 32 vCPUs (AMD EPYC).", "single points of a free atom or molecule in VASP, in several spin states (r²SCAN, HSE06) (2 atoms): 112 s on 16 vCPUs (AMD EPYC)."]}